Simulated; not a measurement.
{"formula": "V12AlAs3", "space_group": "Pmmm", "property": "electric field gradients and quadrupole couplings", "method": {"name": "r²SCAN", "program": "dft", "known_error": "In our tests on 74 crystals, 83 quadrupole couplings of various elements lay typically 10% from the measured ones, and within 25% four times in five, though small ones can be far off."}, "notes": ["The gradients are for atoms at rest. Vzz is the tensor's principal value of largest size. A coupling is the size of eQVzz/h, for the isotope's tabulated quadrupole moment Q (Stone, IAEA, INDC(NDS)-0833, 2021). A site's number counts its element's sites in the structure's order."], "caution": "Some of these results are doubtful; see the notes after them.", "values": {"sites": {"V1": {"Vzz_1e21_V_per_m2": -2.93, "asymmetry": 0.34, "isotope": "51V", "quadrupole_coupling_size_MHz": 3.68, "highest_NQR_line_MHz": 0.78}, "V2": {"Vzz_1e21_V_per_m2": -0.71, "asymmetry": 0.59, "isotope": "51V", "quadrupole_coupling_size_MHz": 0.898, "highest_NQR_line_MHz": 0.185}, "V3": {"Vzz_1e21_V_per_m2": -2.7, "asymmetry": 0.31, "isotope": "51V", "quadrupole_coupling_size_MHz": 3.39, "highest_NQR_line_MHz": 0.72}, "V4": {"Vzz_1e21_V_per_m2": -0.61, "asymmetry": 0.27, "isotope": "51V", "quadrupole_coupling_size_MHz": 0.761, "highest_NQR_line_MHz": 0.162}, "V5": {"Vzz_1e21_V_per_m2": -1.64, "asymmetry": 0.41, "isotope": "51V", "quadrupole_coupling_size_MHz": 2.07, "highest_NQR_line_MHz": 0.435}, "Al": {"Vzz_1e21_V_per_m2": 0.23, "asymmetry": 0.43, "isotope": "27Al", "quadrupole_coupling_size_MHz": 0.808, "highest_NQR_line_MHz": 0.234}, "As1": {"Vzz_1e21_V_per_m2": -1.11, "asymmetry": 0.39, "Vzz_axis": "along c", "isotope": "75As", "quadrupole_coupling_size_MHz": 8.38, "highest_NQR_line_MHz": 4.29}, "As2": {"Vzz_1e21_V_per_m2": -0.04}}}, "structure": {"cell": {"a": 4.73, "b": 4.729, "c": 9.445}, "sites": [["V", "2i", 0.2488, 0, 0], ["V", "2j", 0.248, 0, 0.5], ["V", "2r", 0, 0.5, 0.1262], ["V", "2r", 0, 0.5, 0.3749], ["V", "4v", 0.5, 0.2479, 0.2525], ["Al", "1f", 0.5, 0.5, 0], ["As", "1h", 0.5, 0.5, 0.5], ["As", "2q", 0, 0, 0.2498]], "relaxed_in": "r²SCAN", "starting_structure": "a guess, made by putting other elements into another crystal's structure, and relaxing or resizing it with learned potentials"}, "ground_state": {"method": "r²SCAN", "program": "dft", "energy_above_hull_meV_per_atom": 27, "magnetic_order": "none"}, "notes_on_the_results": {"notes": ["At As2, a coarser mesh of k-points changes the gradient by 14%.", "By Löwdin's projections, As1's p orbital along the axis of Vzz holds 1.31 electrons, and the two across it 1.30 each on average; As2's p orbital along the axis of Vzz holds 1.30 electrons, and the two across it 1.30 each on average. These counts move charge from anions to cations, so they compare only between sites with like neighbours, and to about 0.03 electron. In our tests an imbalance of under 0.2 electron followed the gradient poorly.", "At V1, V2, V3, V4, V5 and Al, a coarser mesh of k-points may change the gradient by up to a quarter, or by 0.04 × 10²¹ V/m² where it is small.", "At As2 the asymmetry comes out as 0.77, with Vzz along c, and 75As's coupling and highest NQR line as 0.27 and 0.148 MHz. Only Vzz is given as a value, and it shows only that the gradient is near zero, since in a metal so small a one may be mostly the k-mesh's noise."]}, "run_times": {"this_property": ["r²SCAN single point with electric field gradients, 2 runs (16 atoms): 18 s (448 k-points) and 23 s (900 k-points) on 16 vCPUs (AMD EPYC).", "r²SCAN single point (16 atoms, 448 k-points): 21 s on 16 vCPUs (AMD EPYC).", "Together these used 17 vCPU-minutes."]}}